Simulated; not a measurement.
{"formula": "Ba4FeIr2O10", "space_group": "Cmc2_1", "property": "Mössbauer parameters", "of": {"nucleus": "193Ir"}, "method": {"name": "r²SCAN", "program": "dft", "known_error": "These runs use the DFT code's usual PAW data, as the ground state did."}, "notes": ["The hyperfine field rests on the calculated magnetic order, leaves out its orbital and dipolar parts, which can be as large, and isn't given as a value. It has hardly been tested at this nucleus, and may be several times off.", "Spin–orbit coupling is left out, which can move the gradients at and beside Ir. In our tests it moved some heavy elements' by next to nothing, and Bi's in Bi₂Se₃ by over half.", "The gradients are those of the magnetic state, whose order, uneven filling of the orbitals or slight distortion can give a site a gradient or an asymmetry that the structure's symmetry forbids.", "The gradient at Ir depends on how its open d shell is filled, which spin–orbit coupling, left out here, can change. In our tests on four salts of Fe with nearly degenerate d orbitals, the splittings were mostly 1.6 to 3 times too large.", "Where the asymmetry is near 1, the signs and Vzz's axis say little.", "The remaining notes are on the crystal's structure and ground state.", "r²SCAN+U can choose the wrong magnetic order, or give one to a crystal that really has none."], "caution": "The crystal's structure or ground state is in some doubt; see the notes after the results.", "values": {"sites": {"Ir1": {"isomer_shift_mm_per_s": -0.29, "quadrupole_splitting_mm_per_s": 5.18, "Vzz_1e21_V_per_m2": 30.3, "asymmetry": 0.83, "Vzz_axis": "at 67° to its shortest bond (to O)", "contact_hyperfine_field_T": null}, "Ir2": {"isomer_shift_mm_per_s": -0.49, "quadrupole_splitting_mm_per_s": 4.73, "Vzz_1e21_V_per_m2": 29.8, "asymmetry": 0.44, "Vzz_axis": "at 55° to its shortest bond (to O)", "contact_hyperfine_field_T": null}}, "mean_isomer_shift_mm_per_s": -0.39}, "structure": {"cell": {"a": 5.795, "b": 13.365, "c": 13.094}, "sites": [["Ba", "4a", 0, 0.0067, 0], ["Ba", "4a", 0, 0.2133, 0.2405], ["Ba", "4a", 0, 0.2833, 0.522], ["Ba", "4a", 0, 0.4878, 0.7678], ["Fe", "4a", 0, 0.3892, 0.0393], ["Ir", "4a", 0, 0.1292, 0.7371], ["Ir", "4a", 0, 0.2465, 0.8853], ["O", "4a", 0, 0.0157, 0.2292], ["O", "4a", 0, 0.2091, 0.0309], ["O", "4a", 0, 0.2852, 0.734], ["O", "4a", 0, 0.4731, 0.5476], ["O", "8b", 0.2228, 0.3547, 0.9174], ["O", "8b", 0.2318, 0.1356, 0.8522], ["O", "8b", 0.243, 0.1342, 0.6341]], "relaxed_in": "r²SCAN+U (U = 2.5 eV on Fe)", "starting_structure": "a guess, made by putting other elements into another crystal's structure, and relaxing or resizing it with learned potentials"}, "ground_state": {"method": "r²SCAN+U", "program": "dft", "energy_above_hull_meV_per_atom": 0, "magnetic_order": "ferromagnetic", "kind_of_order_is_decided_in_this_method": false}, "notes_on_the_results": {"notes": ["The parameters are for atoms at rest. Velocities are for the γ ray of 73 keV. They are calculated without the U, on the structure and in the magnetic order that r²SCAN+U gave. The splitting has the sign of eQVzz, for the ground level's tabulated quadrupole moment Q of +751 mb (Stone, IAEA, INDC(NDS)-0833, 2021). A site's number counts its element's sites in the structure's order.", "At Ir1 the calculation gives a contact hyperfine field of +1.6 T, counted as positive along the crystal's net spin moment.", "At Ir2 the calculation gives a contact hyperfine field of −11.7 T, counted as positive along the crystal's net spin moment.", "By Löwdin's projections in the DFT code, Ir1's d orbitals hold 6.91 electrons, and dxy + dx²−y² − (dxz + dyz)/2 − dz² is +0.39, with z along the axis of Vzz; Ir2's d orbitals hold 7.02 electrons, and dxy + dx²−y² − (dxz + dyz)/2 − dz² is +0.46, with z along the axis of Vzz. These counts move charge from anions to cations, so they compare only between sites with like neighbours, and to about 0.03 electron. A positive imbalance makes Vzz more positive, but uneven p orbitals, which aren't counted, often outweigh it.", "The isomer shift is against Ir metal, from the density at the nucleus by a straight line that is fitted to the measured shifts of 7 sites. So few sites make the known error itself unsure, and five of them are complex ions, which we calculated in salts of our own choice.", "The remaining notes are on the crystal's structure and ground state.", "The magnetic order is undecided, since the lowest states are too close to rank with confidence.", "The electrons with a U may settle in several states, and this is the lowest that a search found in this cell.", "The crystal comes out as a metal with its U, which suits insulators: a U favours moments, and an order of charges or orbitals that would open a gap can be missed.", "We don't give the band gap with spin–orbit coupling, which is in doubt."]}, "run_times": {"this_property": ["r²SCAN single point with electric field gradients (34 atoms, 192 k-points, spin-polarised): 2.4 min on 16 vCPUs (Intel Xeon).", "r²SCAN single point with electric field gradients on a coarser k-mesh as a check (34 atoms, 108 k-points, spin-polarised): 2.0 min on 16 vCPUs (Intel Xeon).", "r²SCAN single point (34 atoms, 16 k-points, spin-polarised): 3.0 min on 4 vCPUs (AMD EPYC).", "r²SCAN single point, 2 runs (34 atoms, 180 k-points, spin-polarised): 3.3 to 3.7 min each on 16 vCPUs (AMD EPYC).", "Together these used 3.2 vCPU-hours."]}}